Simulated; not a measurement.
{"formula": "Hf2O(PO4)2", "space_group": "Cmce", "property": "relaxed structure and formation energy", "method": {"name": "r²SCAN", "program": "dft", "known_error": "On oxides and halides in our tests, it missed measured formation enthalpies by 0.07 eV per atom and volumes by 1% on average. Its competing phases and elements may have used any of our builds. Put on one zero, their energies agreed within 0.13 meV per atom in nine of ten, but about one magnetic run in fifty ended in another state."}, "notes": ["A learned potential took the relaxation's first steps, and DFT finished it. No distortion of lower symmetry was looked for, except any that an order of spins or orbitals brings, so the crystal may be unstable against one.", "The values with spin–orbit coupling rest on a further run, with no atom moved. All the others leave it out.", "The hull is built from a list of measured and predicted phases of these elements, in the same method. Most of those were relaxed by a learned potential and then loosely by DFT, which in a few left the potential's cell as it was.", "In our tests the cohesive energies of 22 transition metals missed by 0.4 eV per atom on average, and a compound carries its elements' errors in proportion.", "A label such as O1 counts that element's sites, in the structure's order.", "The formation energy is relative to hcp Hf, black P (measured enthalpies usually start from red P or else from white P, which lies higher) and O₂ molecules.", "The relaxed crystal is itself among the listed phases, one from the Materials Project.", "The gap in r²SCAN is typically 20 to 30% too narrow, by our tests."], "structure": {"cell": {"a": 6.61, "b": 8.661, "c": 11.864}, "sites": [["Hf", "8f", 0, 0.2059, 0.0621], ["P", "8f", 0, 0.1066, 0.3527], ["O", "4a", 0, 0, 0], ["O", "8f", 0, 0.0639, 0.6229], ["O", "8f", 0, 0.1383, 0.228], ["O", "16g", 0.1761, 0.1913, 0.415]], "relaxed_in": "r²SCAN", "before_relaxation": {"source": "a calculated one from the Materials Cloud three-dimensional crystals database, as copied in the data set Massive Atomic Diversity", "space_group": "Cmce", "cell": {"a": 6.596, "b": 8.657, "c": 11.829}, "sites": [["Hf", "8f", 0, 0.2059, 0.061], ["P", "8f", 0, 0.1061, 0.3524], ["O", "4a", 0, 0, 0], ["O", "8f", 0, 0.0656, 0.6229], ["O", "8f", 0, 0.138, 0.2264], ["O", "16g", 0.1771, 0.1921, 0.4156]]}}, "values": {"formation_energy_eV_per_atom": -3.115, "energy_above_hull_meV_per_atom": 5, "cohesive_energy_eV_per_atom": 6.58, "band_gap_eV": 5.55, "gap_is_direct": false, "least_direct_gap_eV": 5.69, "density_g_per_cm3": 5.5, "volume_Å3_per_atom": 13.06, "magnetic_order": "none", "formation_energy_with_spin_orbit_eV_per_atom": -3.112, "band_gap_with_spin_orbit_eV": 5.52, "least_direct_gap_with_spin_orbit_eV": 5.66, "dimensions_of_bonding": 3, "is_polar": false, "nearest_neighbours_Å": {"P–O": 1.5, "Hf–O": 1.93}, "neighbours": {"Hf": "7 O at 1.93 to 2.28 Å [HfO₇ pentagonal bipyramid]", "P": "4 O (1 at 1.50, 1 at 1.51 and 2 at 1.56 Å)", "O1": "2 Hf at 1.93 Å (180° apart)", "O2": "1 P at 1.50 Å and 1 Hf at 2.12 Å (P–O–Hf 171°)", "O3": "1 P at 1.51 Å and 1 Hf at 2.05 Å (P–O–Hf 174°)", "O4": "1 P at 1.56 Å and 2 Hf at 2.16 and 2.28 Å"}, "shortest_distances_of_other_pairs_Å": {"Hf–Hf": 3.7}, "lowest_mixture_of_other_formulas": [{"formula": "HfP2O7", "space_group": "P2_1/c", "share_of_atoms": 0.769, "formation_energy_eV_per_atom": -2.886, "structure_is_from": "the Materials Project"}, {"formula": "HfO2", "space_group": "P2_1/c", "share_of_atoms": 0.231, "formation_energy_eV_per_atom": -3.802, "structure_is_from": "the Materials Project"}], "energy_above_that_mixture_meV_per_atom": -17}, "notes_on_the_results": {"notes": ["Through its 7 O, Hf shares edges with 2 Hf and 1 P, and corners with 1 Hf and 4 P. Through its 4 O, P shares an edge with 1 Hf, and corners with 4 Hf.", "The crystal lies 5 meV per atom above another structure of this formula, one from the Materials Project in space group C2/m. That structure has a formation energy of −3.120 eV per atom and 13.1 Å³ per atom, and is listed with 26 atoms in its primitive cell. On its own mesh of k-points, that structure's gap is 5.6 eV in r²SCAN. The Materials Project or the COD lists a sample in that space group.", "No moments survive from a start with parallel spins.", "The band gap is indirect, from the zone-boundary point k = (0, 0, 0.5) to the zone-boundary point k = (0.5, 0.5, 0.5). The least direct gap lies at the zone-boundary point k = (0.5, 0.5, 0.5). Here k is in the reciprocal axes of the conventional cell."]}, "run_times": {"relaxation_and_ground_state": ["The learned potential PET-MAD, first guess at the structure, which DFT may not use (26 atoms): 12 s on 4 vCPUs (AMD EPYC).", "r²SCAN single point, 2 runs (26 atoms): 8 s (18 k-points) and 14 s (30 k-points, spin-polarised) on 4 vCPUs (AMD EPYC).", "r²SCAN single point (26 atoms, 144 k-points): 11 s on 16 vCPUs (AMD EPYC).", "r²SCAN relaxation (26 atoms, 30 k-points, 5 steps): 10 s on 16 vCPUs (AMD EPYC).", "r²SCAN single point with band energies (26 atoms, 30 k-points, bands at 58 k-points): 11 s on 16 vCPUs (AMD EPYC).", "r²SCAN single point with band energies (26 atoms, 30 k-points, bands at 16 k-points): 14 s on 4 vCPUs (AMD EPYC).", "r²SCAN+SOC single point with band energies (26 atoms, 18 k-points, bands at 10 k-points): 18 s on 16 vCPUs (AMD EPYC).", "Together these used 17 vCPU-minutes."]}}